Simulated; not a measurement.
{"formula": "Ca3Ni6As5", "space_group": "Pmmn", "property": "orbital make-up of the electronic states", "method": {"name": "r²SCAN, with Löwdin's projections of the states", "program": "our DFT code", "known_error": "In our tests on 61 crystals, our DFT code and VASP agreed within 0.05 eV on a centre and 1 point on a share nine times in ten, but another choice of orbitals often changes a share by 10 to 60% of itself, and typically moves a centre by 0.1 eV, or by 0.3 for an early metal's d and 0.7 for a metal's p."}, "notes": ["Our DFT code projects the states on free atoms' orbitals, made orthogonal by Löwdin's method, and our own script averages over energy, so counts and shares are approximate.", "A shell's centre is the mean energy of the middle 80% of its filled states, over all its element's atoms, and its marks are the means around their 10% and 90% points. Its count includes its share of the bonds, so a formally empty shell has one too.", "Energies are from the Fermi level, and states are counted down to −12 eV, or −17 for As 4s and As 4p. A shell may have gaps between its marks, so its centre is a mean and needn't be a level. Weight in a distant band can pull a mark far out, and the centre too.", "Densities of states are of both spins, and are converged to about 5%, except beside narrow peaks and in dips. Those at the Fermi level are averaged over about 0.1 eV, so beside a steep edge they take in its tail.", "The rest of the states lies in shells that aren't named, such as most elements' outer s, or in no orbital, as between the atoms. Most metals' empty p shells aren't projected on, so their neighbours' counts and shares take in part of that weight.", "The empty d shell of Ca is projected on for the shares, and not for the counts.", "The d shell of Ca is wide enough to take in part of the neighbours' states, so its weight at the Fermi level can be too high."], "structure": {"origin_choice": 2, "cell": {"a": 3.89, "b": 11.888, "c": 9.791}, "sites": [["Ca", "2a", 0.25, 0.25, 0.2463], ["Ca", "4e", 0.25, 0.5917, 0.2471], ["Ni", "2b", 0.25, 0.75, 0.0015], ["Ni", "2b", 0.25, 0.75, 0.5176], ["Ni", "4e", 0.25, 0.0785, 0.4927], ["Ni", "4e", 0.25, 0.5637, 0.8883], ["As", "2a", 0.25, 0.25, 0.6134], ["As", "4e", 0.25, 0.1212, 0.9874], ["As", "4e", 0.25, 0.5781, 0.6444]], "relaxed_in": "r²SCAN", "starting_structure": "a calculated one from the Alexandria database"}, "values": {"filled_shells": {"Ni 3d": {"electrons_per_atom": 8.9, "centre_eV": -1.97, "lower_mark_eV": -3.8, "upper_mark_eV": -0.7}, "As 4s": {"electrons_per_atom": 1.7, "centre_eV": -11.82, "lower_mark_eV": -12.7, "upper_mark_eV": -7.8}, "As 4p": {"electrons_per_atom": 4.1, "centre_eV": -3.99, "lower_mark_eV": -5.9, "upper_mark_eV": -1.0}}, "states_at_the_fermi_level_per_eV_per_atom": 0.65, "mean_states_per_eV_per_atom_in_ranges_from_the_fermi_level": {"−1.5 to 0 eV": 0.99, "−0.3 to 0 eV": 0.65, "0 to 0.3 eV": 0.57, "0 to 1.5 eV": 0.38}, "shares_at_the_fermi_level_percent": {"Ni 3d": 55, "As 4p": 27, "Ca 3d": 10, "As 4s": 2, "the rest": 6}, "states_at_the_fermi_level_per_eV_per_atom_of_its_element": {"Ca 3d": 0.32, "Ni 3d": 0.84, "As 4s": 0.03, "As 4p": 0.49}}, "ground_state": {"method": "r²SCAN", "program": "our DFT code", "energy_above_hull_meV_per_atom": 13, "magnetic_order": "none"}, "notes_on_the_results": {"notes": ["Within 1.5 eV of the Fermi level the density of states, per eV and atom and averaged over about 0.1 eV, is highest (2.40) at the lower end of that range. Within 1.5 eV of the Fermi level it is lowest (0.24) at +1.30 eV."]}, "run_times": {"this_property": ["Our DFT code, r²SCAN single point with density of states, 2 runs (28 atoms, 108 k-points, 714-point k-mesh for the density of states): 3.1 to 4.0 min each on 16 vCPUs (Intel Xeon).", "Of these, the runs added for the analysis of the shells (methods run: r²SCAN) used 63 vCPU-minutes.", "Of these, the runs added for the analysis of the Fermi level (methods run: r²SCAN) used 50 vCPU-minutes.", "A calculation may also rest on runs that weren't added for it."]}}